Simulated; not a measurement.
{"formula": "HgBeS2", "space_group": "I-42d", "property": "point defect", "of": {"defect": "Ni on Hg's site"}, "method": {"name": "HSE06 supercell at one k-point, with the atoms held where r²SCAN left them after a search in PBEsol, and corrected for its size", "program": "VASP 6.6.1, with our DFT code for the band gap and the permittivities, and pydefect 0.10.1 for the correction", "known_error": "Twelve levels of V to Ni in five semiconductors, none an oxide or halide, lay 0.2 eV too near the valence band on average and up to 0.75."}, "notes": ["Charges from +4 to −2 were calculated, in a supercell of 48 atoms whose images lie 10.1 Å apart. There, at one mean-value k-point, away from Γ, VASP relaxed 35 defect structures with PBEsol, and then, with r²SCAN, the best at each charge that the defect held. A relaxation stops, often at its first step in the second functional, once it is predicted to gain under 4 meV more in the first or 8 meV in the second, and that gain is counted. One that runs out of steps may have up to 50 meV left. The size correction (after Kumagai and Oba) uses a static permittivity of 12.8 to 19.1 by axis.", "Where Ni has a partly filled d or f shell, its levels are less sure, since its structures and spins come from semilocal functionals, and a hybrid too can misplace such a shell.", "An electron that might trap itself beside it wasn't sought. Only the nearest neighbours are listed, so longer bonds may be left out.", "The remaining notes are on the crystal's structure and ground state.", "The gap in r²SCAN is typically 20 to 30% too narrow, by our tests."], "caution": "Some of these results are doubtful; see the notes after them.", "structure": {"cell": {"a": 5.481, "c": 10.228}, "sites": [["Hg", "4a", 0, 0, 0], ["Be", "4b", 0, 0, 0.5], ["S", "8d", 0.3182, 0.25, 0.125]], "relaxed_in": "r²SCAN", "starting_structure": "a calculated one from the Alexandria database"}, "values": {"host_band_gap_eV": 2.5, "stable_charges": [0, -1], "transition_levels": [{"charges": "0/-1", "above_valence_band_eV": 1.91, "below_conduction_band_eV": 0.58}]}, "ground_state": {"method": "r²SCAN", "program": "our DFT code", "energy_above_hull_meV_per_atom": 45, "magnetic_order": "none"}, "notes_on_the_results": {"notes": ["VASP then ran HSE06 on five of the defect's structures and on the perfect cell, with the atoms held. Those are the states that were stable in r²SCAN or might become so, with any other spin that lay lowest in PBEsol but that neither of the two could hold, and the hybrid hasn't tested any other charge. The valence-band top is the perfect cell's highest level, moved by r²SCAN's step from its k-point to the true top, and the gap of 2.5 eV is HSE06's by our DFT code. These values leave out spin–orbit coupling, which hardly changes the ground state's gap.", "As the Fermi level rises through the gap, the defect's charge goes from 0 to −1. (0/−1) lies 1.91 eV above the valence-band top and 0.58 eV below the conduction-band bottom. No positive state was found to be stable in the gap (though the crossing (+1/0) lies only 0.25 eV inside the valence band).", "Counting from the valence-band top, the study from r²SCAN's energies, in the same gap, has (+1/0) at 0.25 eV; (0/−1) at 1.92 eV.", "At a charge of 0, with two unpaired electrons and 87% of the atoms' spin on one Ni, it has 4 S at 2.32 to 2.38 Å, where Hg had 4 S at 2.56 Å. At a charge of −1, with one unpaired electron and 95% of the atoms' spin on one Ni, it has 4 S at 2.35 Å, where Hg had 4 S at 2.56 Å.", "In HSE06 some of the charge is in a band at a charge of +4 and +2, so those are left out.", "HSE06 often makes so wide a gap too narrow, by a few tenths of an eV or, in the widest, by over 2 eV, so levels may lie further from one edge or both than is given, and one just inside the true gap may be missed."]}, "run_times": {"this_property": ["Our DFT code, r²SCAN single point (8 atoms, 75 k-points): 5 s on 4 vCPUs (Intel Xeon).", "Our DFT code, HSE06 single point with band energies (8 atoms, 75 k-points, bands at 1 k-point): 31 s on 16 vCPUs (Intel Xeon).", "Our DFT code, r²SCAN single point with band energies (8 atoms, 147 k-points, bands at 4 k-points): 4 s on 4 vCPUs (AMD EPYC 9R45).", "Our DFT code, r²SCAN DFPT Γ-point phonons, permittivity and Born charges with their ground state (8 atoms, 5×5×5 k-mesh, further k-points of its own for the field's response): 23 s on 16 vCPUs (AMD EPYC).", "Our DFT code, r²SCAN DFPT Γ-point phonons with their ground state (8 atoms, 432 k-points): 28 s on 16 vCPUs (AMD EPYC).", "pydefect, finite-size charge corrections, 44 runs: 1 to 4 s each on 4 vCPUs, summing to 89 s.", "Its runs, timed or not, include those on the perfect crystal, and the semilocal search for the defect's structures."]}}